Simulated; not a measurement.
{"material": "amorphous As₃₁Sb₁₄Te₅₅", "family": "chalcogenide glasses", "design": {"Ge": 0, "As": 31, "Sb": 14, "Si": 0, "Ga": 0, "chalcogens": {"Te": 100}}, "nominal_atomic_percent": {"As": 31, "Sb": 14, "Te": 55.0}, "method": "One small cell of this glass, which a learned potential quenched from the melt. r²SCAN-D3 in the DFT code relaxed the atoms without spin, in a cell whose volume the potential had set, and HSE06 was run on the result. A gap lies between a cell's highest filled and lowest empty levels at Γ. The gap without tail states leaves about four orbitals per hundred atoms out of each band. The formation energy is from the elements' crystals, with no correction. The quench is many orders of magnitude faster than any real melt's, and the glass has no hydrogen or pores, so a deposited film may be denser or lighter. This composition may crystallise or unmix when it is really melted. In tests r²SCAN-D3 lowered the potential's resting cells by 20 to 75 meV/atom, so the potential's structures are approximate. No glass with Sb and without Ge was compared with measurements. In such selenides this potential has given Sb four Se at 2.72 Å, where measured Ge–Ga–Sb–Se glasses have three at 2.58 Å, so this network may be its artefact.", "check_against_measurements": "None of these values has been checked against measurements.", "atoms_in_the_cell": {"As": 25, "Sb": 11, "Te": 44}, "shows_crystalline_order": false, "formation_energy_ev_per_atom": 0.071, "r2scan_gap_ev": 0.403, "r2scan_gap_without_tail_states_ev": 0.884, "hse06_gap_ev": 0.686, "hse06_gap_without_tail_states_ev": 1.161, "relaxation": {"converged": true, "steps": 9, "energy_change_ev": -2.026, "largest_force_left_ev_per_angstrom": 0.052}, "structure_from_the_learned_potential": {"cubic_cell_side_angstrom": 13.748, "positions_angstrom": {"As": [[5.45, 8.239, 8.253], [7.334, 1.261, 4.394], [2.094, 12.473, 3.781], [13.603, 11.022, 11.98], [0.276, 10.116, 0.516], [11.81, 1.473, 5.787], [0.445, 5.419, 7.519], [10.548, 2.999, 1.103], [11.734, 5.086, 7.859], [0.952, 3.505, 4.065], [10.653, 3.676, 6.103], [0.691, 5.831, 5.079], [12.818, 4.629, 13.136], [5.692, 0.059, 2.967], [4.133, 2.076, 2.674], [4.365, 12.86, 4.815], [9.41, 4.124, 2.997], [1.748, 8.785, 9.214], [3.686, 10.102, 12.07], [8.955, 3.812, 13.125], [11.428, 5.014, 4.187], [10.941, 9.679, 2.166], [0.05, 7.925, 7.598], [12.025, 8.61, 0.17], [9.376, 0.001, 3.702]], "Sb": [[4.685, 10.935, 0.695], [10.821, 11.804, 6.451], [11.897, 13.026, 12.784], [4.044, 6.066, 2.37], [8.579, 11.095, 0.562], [12.969, 13.643, 9.301], [5.083, 4.351, 6.271], [0.211, 7.956, 11.281], [4.955, 10.219, 4.859], [6.308, 2.545, 10.519], [8.064, 11.279, 9.69]], "Te": [[6.957, 7.765, 2.947], [10.031, 10.618, 11.638], [4.368, 10.544, 7.623], [5.828, 4.005, 3.292], [7.341, 6.276, 5.856], [2.133, 12.148, 11.396], [0.027, 1.404, 13.654], [5.158, 2.669, 13.303], [12.53, 8.94, 4.177], [6.439, 12.741, 13.179], [8.876, 1.598, 11.556], [13.35, 11.344, 7.678], [0.206, 1.688, 7.286], [10.629, 5.417, 11.745], [2.548, 12.929, 1.228], [3.575, 3.414, 8.928], [9.151, 0.751, 1.191], [6.894, 8.752, 0.186], [6.812, 5.468, 10.739], [2.958, 2.124, 5.119], [12.205, 12.012, 1.767], [8.444, 5.641, 8.398], [1.52, 2.036, 11.425], [8.166, 11.405, 3.559], [10.224, 13.731, 8.498], [6.972, 0.043, 6.688], [4.9, 5.392, 13.249], [11.512, 3.388, 9.824], [10.472, 7.314, 5.142], [5.155, 13.507, 10.291], [9.14, 9.794, 7.516], [1.915, 4.143, 1.707], [11.814, 7.967, 9.34], [2.403, 8.305, 13.516], [6.606, 8.935, 10.541], [3.272, 6.548, 5.398], [8.79, 6.114, 1.418], [7.507, 2.664, 7.678], [3.48, 6.845, 9.434], [2.276, 9.854, 3.992], [13.044, 6.47, 1.293], [12.844, 1.612, 3.343], [3.431, 0.705, 8.295], [0.97, 5.109, 11.335]]}}, "structure_relaxed_by_dft": {"cubic_cell_side_angstrom": 13.748, "positions_angstrom": {"As": [[5.4, 8.279, 8.396], [7.404, 1.138, 4.594], [2.132, 12.465, 3.739], [0.065, 10.918, 12.069], [0.532, 10.182, 0.621], [11.919, 1.614, 5.945], [0.31, 5.436, 7.431], [10.462, 2.969, 1.159], [11.535, 5.29, 7.694], [1.156, 3.516, 4.044], [10.583, 3.693, 6.043], [0.696, 5.819, 5.02], [12.745, 4.682, 13.22], [5.743, 13.706, 3.162], [4.169, 1.893, 2.789], [4.319, 12.782, 4.935], [9.398, 4.416, 2.895], [1.712, 8.779, 9.212], [3.863, 10.312, 12.201], [8.868, 3.717, 13.102], [11.462, 4.994, 4.135], [10.862, 9.709, 2.021], [0.091, 7.957, 7.466], [12.267, 8.73, 0.176], [9.335, 13.637, 3.764]], "Sb": [[4.626, 11.312, 0.844], [10.767, 11.808, 6.174], [11.817, 12.73, 12.536], [4.112, 5.901, 2.313], [8.462, 10.928, 0.43], [12.909, 13.281, 9.205], [5.324, 3.962, 6.348], [0.063, 8.027, 11.15], [4.974, 10.133, 4.907], [6.29, 2.544, 10.577], [8.23, 11.258, 9.587]], "Te": [[6.893, 7.674, 2.758], [9.995, 10.249, 11.542], [4.274, 10.471, 7.625], [5.897, 3.888, 3.254], [7.25, 6.164, 6.032], [2.196, 12.183, 11.25], [13.336, 1.37, 13.386], [5.336, 2.509, 13.511], [12.418, 9.08, 4.135], [6.533, 12.82, 13.121], [8.947, 1.558, 11.628], [13.454, 11.448, 7.205], [13.685, 2.019, 7.915], [10.56, 5.403, 11.779], [2.562, 13.217, 1.231], [3.7, 3.514, 9.057], [8.841, 0.875, 1.33], [6.642, 8.721, 0.04], [6.742, 5.515, 10.83], [2.952, 1.924, 5.276], [11.937, 12.09, 1.642], [8.442, 5.721, 8.552], [1.406, 1.973, 11.444], [8.181, 11.278, 3.484], [10.217, 13.626, 8.34], [7.078, 0.036, 6.938], [4.676, 5.188, 13.233], [11.656, 3.551, 9.679], [10.594, 7.263, 5.216], [5.205, 13.341, 10.26], [8.838, 9.972, 7.108], [1.939, 4.05, 1.64], [11.811, 8.252, 9.144], [2.356, 8.475, 13.311], [6.863, 8.914, 10.509], [3.227, 6.251, 5.493], [9.103, 6.539, 1.446], [7.69, 2.706, 7.863], [3.499, 6.993, 9.745], [2.404, 9.824, 3.787], [13.145, 6.565, 1.288], [12.995, 1.814, 3.564], [3.454, 0.792, 8.421], [0.926, 4.992, 11.5]]}}, "run_times": ["a learned potential's quench at 0.5 K/ps in LAMMPS, 4 melts to a run, 4 runs (400 atoms): 5,072 to 5,551 s each on 4 vCPUs (AMD EPYC).", "a learned potential's quench of 6 small cells in LAMMPS (80 atoms): 220 s on 4 vCPUs (AMD EPYC).", "r²SCAN-D3 relaxation, 6 runs (80 atoms): 167 to 404 s each on 16 vCPUs (AMD EPYC, Intel Xeon).", "r²SCAN-D3 single point, 6 runs (80 atoms): 10 to 20 s each on 16 vCPUs (AMD EPYC, Intel Xeon).", "HSE06 single point, 6 runs (80 atoms): 53 to 77 s each on 16 vCPUs (AMD EPYC, Intel Xeon)."]}